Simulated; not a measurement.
{"formula": "IrSiTe", "space_group": "P2_1/c", "property": "surface energy and band edges", "of": {"face": "(0 0 1)", "termination": "Te, with Si at 0.15 Å beneath it as cut"}, "method": {"name": "r²SCAN on a slab, with HSE06 for the band edges that are marked so", "program": "dft", "known_error": "In our tests on ten faces, ionisation energies were on average 0.4 eV off in HSE06 and 0.8 in r²SCAN, and up to 1.1 and 1.7 too low (MgO), and seven faces' affinities 0.3 and 0.4 eV off on average, and up to 0.9 and 1.2; the surface energy is untested."}, "notes": ["The band edges given are the crystal's own.", "The surface stress is rough: in our test on one face of a metal, it went from 0.8 to 1.9 N/m with the mesh and the thickness.", "The cut breaks 5.0 Ir–Si (2.39 Å), 5.0 Ir–Te (2.70 Å) and 2.5 Ir–Ir (2.91 Å) bonds per nm², for the two new faces together.", "The slab is bare and stoichiometric. A learned potential (PET-OMat) chose its cut and starting positions, from which r²SCAN relaxed it, with its middle held. A reconstruction may have been missed.", "The values leave out spin–orbit coupling."], "caution": "Some of these results are doubtful; see the notes after them.", "values": {"surface_energy_J_per_m2": 1.17, "ionisation_energy_eV": 5.26, "electron_affinity_eV": 4.13, "ionisation_energy_hse06_eV": 5.45, "electron_affinity_hse06_eV": 3.92, "work_function_eV": 4.67, "gap_at_face_eV": 0.0, "tensile_surface_stress_averaged_over_directions_N_per_m": 0.1, "outer_atoms_move_out_from_slab_middle_A": {"Te": 0.08}}, "structure": {"cell": {"a": 6.358, "b": 6.289, "c": 6.363, "beta": 113.54}, "sites": [["Ir", "4e", 0.2108, 0.016, 0.2058], ["Si", "4e", 0.143, 0.1477, 0.8328], ["Te", "4e", 0.3405, 0.6191, 0.1417]], "relaxed_in": "r²SCAN", "starting_structure": "a calculated one from the Alexandria database", "slab": {"atoms": 36, "thickness_A": 17.5, "surface_cell": {"a": 6.29, "b": 6.36, "gamma": 90.0}}}, "ground_state": {"method": "r²SCAN", "program": "dft", "energy_above_hull_meV_per_atom": 0, "magnetic_order": "none"}, "notes_on_the_results": {"notes": ["The face has states of its own at the Fermi level. Moments or a larger reconstruction could open a gap and lower the energy.", "The band edges in HSE06 rest on its gap for the crystal, of 1.53 eV. In our tests on eight semiconductors of Ru or Ir, HSE06's gaps were 0.3 eV wider than measured on average, and r²SCAN's were the nearer in six.", "HSE06 was run on a mesh that is coarse for a slab with no gap, so its band edges are less sure.", "The remaining notes are on the crystal's structure and ground state.", "Without spin–orbit coupling, a narrow gap in r²SCAN of a compound of Sb, Te, Hg or Tl can be too wide as well as too narrow."]}, "run_times": {"this_property": ["The learned potential PET-OMat, first guess at the structure, which DFT may not use (12 atoms): 9 s on 4 vCPUs (AMD EPYC).", "The learned potential PET-OMat, screening and relaxations of candidate slabs, 3 runs (at most 128 atoms): from 41 s (1 face) to 4.0 min (14 faces) on 16 vCPUs (AMD EPYC), summing to 5.5 min.", "r²SCAN relaxation in a fixed cell, 7 runs (cell with vacuum): from 13 s (24 atoms, 9 k-points, 5 steps) to 68 s (36 atoms, 36 k-points, 5 steps) on 16 vCPUs (AMD EPYC), summing to 3.6 min.", "r²SCAN single point, 8 runs: from 14 s (24 atoms, 25 k-points, cell with vacuum) to 74 s (36 atoms, 81 k-points, cell with vacuum) on 16 vCPUs (AMD EPYC), summing to 4.2 min.", "r²SCAN single point, 4 runs: from 17 s to 23 s (both of those: 24 atoms, 9 k-points, cell with vacuum) on 4 vCPUs (AMD EPYC), summing to 79 s.", "r²SCAN single point with band energies, 2 runs (36 atoms, 25 k-points, cell with vacuum): 37 s (bands at 16 k-points) and 70 s (bands at 20 k-points) on 16 vCPUs (AMD EPYC).", "r²SCAN single point with band energies, 2 runs (12 atoms, bands at 1 k-point): 7 s (36 k-points) and 10 s (72 k-points) on 4 vCPUs (AMD EPYC).", "HSE06 single point with band energies (12 atoms, 72 k-points, bands at 8 k-points): 34 s on 16 vCPUs (AMD EPYC).", "HSE06 single point, 3 runs (24 atoms, cell with vacuum): from 47 s (9 k-points) to 99 s (16 k-points) on 16 vCPUs (AMD EPYC), summing to 3.3 min.", "Together these used 5.2 vCPU-hours.", "These runs were for 3 cuts of its faces together."]}}